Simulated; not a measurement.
{"formula": "Y2SnI2", "space_group": "P-3m1", "property": "relaxed structure and formation energy", "method": {"name": "r²SCAN+rVV10", "program": "dft", "known_error": "On layered crystals in our tests, it missed measured formation enthalpies by 0.08 eV per atom and volumes by 1.9% on average. Its competing phases and elements may have used any of our builds. Put on one zero, their energies agreed within 0.13 meV per atom in nine of ten, but about one magnetic run in fifty ended in another state."}, "notes": ["A learned potential took the relaxation's first steps, and DFT finished it. No distortion of lower symmetry was looked for, except any that an order of spins or orbitals brings, so the crystal may be unstable against one.", "The values with spin–orbit coupling rest on a further run, with no atom moved. All the others leave it out. The states at the Fermi level that it has with the coupling are averaged over about 0.1 eV.", "The hull is built from a list of measured and predicted phases of these elements, in the same method. Most of those were relaxed by a learned potential and then loosely by DFT, which in a few left the potential's cell as it was.", "In our tests the cohesive energies of 22 transition metals missed by 0.4 eV per atom on average, and a compound carries its elements' errors in proportion."], "caution": "Some of these results are doubtful; see the notes after them.", "values": {"formation_energy_eV_per_atom": -1.319, "energy_above_hull_meV_per_atom": 0, "cohesive_energy_eV_per_atom": 4.33, "band_gap_eV": 0.09, "gap_is_direct": false, "least_direct_gap_eV": 0.62, "density_g_per_cm3": 5.19, "volume_Å3_per_atom": 35.2, "magnetic_order": "none", "formation_energy_with_spin_orbit_eV_per_atom": -1.311, "band_gap_with_spin_orbit_eV": 0.0, "states_at_fermi_level_with_spin_orbit_per_eV_per_atom": 0.04, "dimensions_of_bonding": 2, "is_polar": false, "nearest_neighbours_Å": {"Y–Sn": 3.03, "Y–I": 3.17}, "neighbours": {"Y": "3 Sn at 3.03 Å and 3 I at 3.17 Å", "Sn": "6 Y at 3.03 Å [octahedron]", "I": "3 Y at 3.17 Å"}, "lowest_mixture_of_other_formulas": [{"formula": "YI3", "space_group": "R-3", "share_of_atoms": 0.533, "formation_energy_eV_per_atom": -1.624, "structure_is_from": "the Materials Project"}, {"formula": "Y5Sn4", "space_group": "Pnma", "share_of_atoms": 0.36, "formation_energy_eV_per_atom": -0.921, "structure_is_from": "the Materials Project"}, {"formula": "Y5Sn3", "space_group": "P6_3/mcm", "share_of_atoms": 0.107, "formation_energy_eV_per_atom": -0.895, "structure_is_from": "the Materials Project"}], "energy_above_that_mixture_meV_per_atom": -26}, "structure": {"cell": {"a": 4.363, "c": 10.677}, "sites": [["Y", "2d", "1/3", "2/3", 0.158], ["Sn", "1a", 0, 0, 0], ["I", "2d", "1/3", "2/3", 0.6615]], "relaxed_in": "r²SCAN+rVV10", "before_relaxation": {"source": "a calculated one from the Alexandria database", "space_group": "P-3m1", "cell": {"a": 4.386, "c": 11.366}, "sites": [["Y", "2d", "1/3", "2/3", 0.15], ["Sn", "1a", 0, 0, 0], ["I", "2d", "1/3", "2/3", 0.6801]]}}, "notes_on_the_results": {"notes": ["With a gap as narrow as this crystal's, r²SCAN+rVV10 can put the wrong valley lowest, as it does in Ge.", "Through its 3 I, Y shares corners with 6 Y (Y–I–Y 87°). That count leaves out Sn.", "The strongest bonds, judged by their lengths, form layers, and the shortest contact between those is I–I at 4.27 Å.", "The formation energy is relative to hcp Y (ferromagnetic in r²SCAN+rVV10, unlike the real metal; the moments lower that metal by about 40 meV per Y atom), grey Sn and solid I₂.", "Another structure of this formula, one built by analogy with a form of Y₂GeI₂, in space group R-3m, lies 1 meV per atom below the crystal, which counts as a tie, and has nearly the same volume.", "No lower state came from starting with parallel spins.", "The band gap is indirect, from Γ to M. The least direct gap lies at M.", "With spin–orbit coupling it has no gap, as the valence and conduction bands overlap by at least 0.05 eV.", "In r²SCAN+rVV10, a gap as narrow as this crystal's is often half the real one, or less."]}, "run_times": {"relaxation_and_ground_state": ["The learned potential PET-MAD, first guess at the structure, which DFT may not use (5 atoms): 12 s on 4 vCPUs (AMD EPYC).", "r²SCAN+rVV10 single point, 6 runs (5 atoms): from 8 s (288 k-points) to 13 s (243 k-points, spin-polarised, light settings) on 4 vCPUs (Intel Xeon), summing to 59 s.", "r²SCAN+rVV10 relaxation, 2 runs (5 atoms): 22 s (144 k-points, 7 steps) and 22 s (243 k-points, 5 steps) on 4 vCPUs (Intel Xeon).", "r²SCAN+rVV10 relaxation (5 atoms, 605 k-points, 4 steps): 10 s on 16 vCPUs (Intel Xeon).", "r²SCAN+rVV10 single point with band energies, 2 runs (5 atoms, 144 k-points): 9 s (bands at 8 k-points) and 12 s (bands at 70 k-points) on 4 vCPUs (Intel Xeon).", "r²SCAN+rVV10+SOC single point with band energies (5 atoms, 72 k-points, bands at 8 k-points): 18 s on 4 vCPUs (Intel Xeon).", "r²SCAN+rVV10+SOC single point with density of states (5 atoms, 144 k-points, 1,152-point k-mesh for the density of states): 18 s on 16 vCPUs (Intel Xeon).", "Together these used 18 vCPU-minutes."]}}